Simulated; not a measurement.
{"formula": "Ba4N2ClF", "space_group": "R-3m", "property": "effective masses", "method": {"name": "r²SCAN+rVV10 without spin–orbit coupling or phonons, as the bare bands' conductivity masses, averaged over each edge's carriers at 300 K", "program": "The DFT code and BoltzTraP2 26.3.1", "known_error": "We have no test on bands as narrow as its holes', whose masses depend strongly on the functional, and whose real carriers often hop as small polarons, while in our tests the electrons' masses of 12 semiconductors were 8% off HSE06's."}, "notes": ["A carrier's mass is the harmonic mean over directions.", "The distance to the next band is the least at one k-point, among the states within 0.1 eV of the edge.", "Coordinates of k are in the reciprocal axes of the conventional cell.", "The remaining notes are on the crystal's structure and ground state.", "The gap in r²SCAN+rVV10 is typically 20 to 30% too narrow, by our tests."], "structure": {"cell": {"a": 4.025, "c": 42.43}, "sites": [["Ba", "6c", 0, 0, 0.1253], ["Ba", "6c", 0, 0, 0.3886], ["N", "6c", 0, 0, 0.2431], ["Cl", "3a", 0, 0, 0], ["F", "3b", 0, 0, 0.5]], "relaxed_in": "r²SCAN+rVV10", "starting_structure": "a calculated one, made by putting other elements into a structure from the Materials Project or the Crystallography Open Database and relaxing it with the learned potential PET-OMat"}, "values": {"electron_mass_mₑ": 0.6, "electron_masses_by_direction_mₑ": {"in the ab plane": 0.57, "along c": 0.67}, "electron_density_of_states_mass_mₑ": 1.4, "effective_density_of_conduction_states_at_300_K_per_cm3": 4e+19, "conduction_bottom_at": "zone-boundary point k = (0, 0.5, 1)", "distance_to_the_next_conduction_band_eV": 0.56, "hole_mass_mₑ": 3.9, "hole_masses_by_direction_mₑ": {"in the ab plane": 2.8, "along c": 17}, "hole_density_of_states_mass_mₑ": 8.5, "effective_density_of_valence_states_at_300_K_per_cm3": 6.2e+20, "valence_top_at": "zone-boundary point k = (0, 0.5, 1)", "distance_to_the_next_valence_band_eV": 0.01}, "ground_state": {"method": "r²SCAN+rVV10", "program": "dft", "energy_above_hull_meV_per_atom": 2, "magnetic_order": "none"}, "run_times": {"this_property": ["r²SCAN+rVV10 single point with band energies, 2 runs (8 atoms, 64 k-points): 6 s (bands at 33 k-points) and 16 s (bands at 65 k-points) on 4 vCPUs.", "r²SCAN+rVV10 single point with band energies, 4 runs (8 atoms, 64 k-points): from 6 s (bands at 164 k-points) to 12 s (bands at 320 k-points) on 16 vCPUs (AMD EPYC), summing to 36 s.", "BoltzTraP2, band interpolation and Boltzmann transport (8 atoms, 8 bands, 491 irreducible k-points): 15 s on 4 vCPUs (Intel Xeon).", "Together these used 12 vCPU-minutes."]}}